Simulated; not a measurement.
{"formula": "Tm2ZnS4", "space_group": "Pnma", "property": "the gap and the moments in a hybrid functional", "method": {"name": "a hybrid functional, starting from the crystal as relaxed in r²SCAN", "program": "dft", "settings": {"hybrid": "r2SCANh"}, "run_in": "r²SCANh", "as_run": ["The DFT code calculated the crystal as relaxed in r²SCAN, with no atom moved, in r²SCANh, which has 10% exact exchange at every range, with the rest of exchange and correlation from r²SCAN."], "in_general": "Bands and any moments are made self-consistent in the hybrid from the ground state's magnetic order, with atoms held and without spin–orbit coupling. The less a crystal screens, the more exact exchange it needs. In our tests against 125 nonmagnetic solids' measured gaps, HSE06 was mostly nearer where PBE0 gave under 5 eV, which averaged 0.5 too wide. PBE0 was nearer above. Beyond 6.5 eV both fell short. The DFT code gives the levels and the moments, and our own scripts find the band edges among them.", "caveats": ["The 4f electrons of Tm are held in the core, so these bands lack their levels, some of which may really lie inside a gap.", "Our PAW files hold the 4f electrons of Tm in the core, as those of a trivalent ion, so its 4f moments and levels are left out unless a method treats that shell by name."]}, "notes": ["The DFT code calculated the crystal as relaxed in r²SCAN, with no atom moved, in r²SCANh, which has 10% exact exchange at every range, with the rest of exchange and correlation from r²SCAN.", "The 4f electrons of Tm are held in the core, so these bands lack their levels, some of which may really lie inside a gap."], "values": {"band_gap_by_r²SCANh_in_eV": 3.39}, "structure": {"cell": {"a": 13.311, "b": 7.748, "c": 6.253}, "sites": [["Tm", "4a", 0, 0, 0], ["Tm", "4c", 0.2345, 0.25, 0.4962], ["Zn", "4c", 0.4084, 0.25, 0.912], ["S", "4c", 0.0707, 0.25, 0.7442], ["S", "4c", 0.4099, 0.25, 0.2761], ["S", "8d", 0.1681, 0.5121, 0.2436]], "relaxed_in": "r²SCAN", "starting_structure": "a measured one from the Crystallography Open Database"}, "notes_on_the_results": {"notes": ["Band gap (r²SCANh): 3.39 eV, direct, at Γ. r²SCAN's own gap is 2.78 eV, and direct."]}, "run_times": {"this_calculation": ["r²SCANh single point with band energies (28 atoms, 18 k-points, bands at 5 k-points): 5.7 min on 32 vCPUs (Intel Xeon)."]}}